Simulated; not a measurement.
{"step": "Me-amd* + O* → CH3NC(CH3)NCH2* + OH*", "abbreviations": {"Me-amd": "N,N'-dimethylacetamidinate, C4H9N2"}, "face": "Ni(111)", "about": "Part of a network of reactions for the thermal atomic layer deposition of Ni on itself. The slab was cut from the crystal at rev-vdW-DF2's lattice (a = 3.497 Å), and is 6.1 Å thick, with its lowest 50% of atoms held. It's a magnet in rev-vdW-DF2, with up to 0.7 μB on an atom, and the learned potentials that proposed its structures take no spin. In rev-vdW-DF2's tests of this slab with Cl, CO and an adatom, a finer k-mesh than the energies' moved an energy of adsorption by up to 0.01 eV (0.8%), a wider cell (where the site was the same) by 0.007 eV (0.4%), and more held layers by 0.01 eV (0.6%), where the percentages are of those energies' mean size. r²SCAN+rVV10 makes the clean slab a stronger magnet than rev-vdW-DF2 does (0.81 μB an atom against 0.65), and can stand apart on it: counted from CH₄ and H₂, it puts a C atom 0.48 eV higher, against at most 0.13 on the pure metals without spin.", "method": "Plane-wave PAW DFT in our DFT code. rev-vdW-DF2 made the structures and vibrations, from starts that learned potentials proposed, and r²SCAN+rVV10, optB88-vdW and RPBE are single points on those structures. optB88-vdW is close kin to rev-vdW-DF2, so their agreement shows little, and RPBE has no dispersion, so it binds large fragments too weakly. A star marks what is adsorbed. Each fragment is alone in its cell on a clean face, where a film that grows is crowded and rough. Energies are electronic, with no zero-point energy unless they say so. The slab is Ni64, with its lowest 32 atoms held, in a cell of 0.85 nm² by 25 Å, with a dipole correction. Its k-mesh is 2×2 shifted for structures and 3×3 shifted for energies, which are extrapolated from a Gaussian smearing of 0.2 eV. Each energy had a search for lower electronic states. rev-vdW-DF2's also tested for a magnet, and the other methods have spin only where it found one. Wavenumbers are with the slab held still, so by the reduced mass the stretch of a bond to one of its atoms is too low, by up to about half where that atom is much the lighter. Reactants and products are each at their lowest found, and apart, from runs that aren't among those timed here. Atoms count as bonded within 1.22 times the sum of their covalent radii plus 0.1 Å, and hollows of different stacking aren't told apart.", "search": "The learned potential PET-MAD began 18 scans and 40 guesses with the bonds half made, and refined the lowest, which it also tried at 24 other places. Another learned potential climbed from 32 copies of the lowest tops. DFT tried 4 of the lowest paths, and a lower one may exist. Moves between sites and conformers are taken to be faster than the step. One calculator jumped between all these structures, which is the likely cause of any warning on its trajectory's energy.", "known_errors": ["Against 15 barriers of small molecules on Ru, Rh, Ir and NiAl, derived from measurements (three are those of functionals that match molecular beams, one of them RPBE), the mean absolute error was 0.41 eV (46% of the mean size) in rev-vdW-DF2, 0.50 (55%) in r²SCAN+rVV10, 0.35 (39%) in optB88-vdW and 0.16 (18%) in RPBE. On average rev-vdW-DF2 put the 7 from the gas 0.56 eV (77%) too low, the 5 splittings on the surface 0.29 eV (31%) too low and the 3 recombinations 0.28 eV (22%) too high. In rev-vdW-DF2, 29 differences between them of over 0.2 eV (0.87 on average) were 58% off, and 86% had the right sign. So rev-vdW-DF2 missed our pass mark (0.2 eV and 25%, with differences under 50% off and 85% right in sign). RPBE met it. Trends between faces are barely tested. No measured case had a halogen, a precursor or a large ligand, or was on Mo or a silicide.", "A random 162 steps were searched again on PET-MAD alone, about three times as hard and from another seed. In rev-vdW-DF2 its top was over 0.1 eV lower (about 14% of a typical barrier) in 24, and that much higher in 11. Only 10 of the lower ones were converged saddles that lead to the products, and those were at most 0.5 eV lower.", "As a test of the program alone, VASP made r²SCAN+rVV10 single points on the same structures for 1099 steps of smaller fragments without spin. Its barriers differed from our DFT code's by a mean 0.004 eV (0.6% of their mean size), and by at most 0.03."], "outcome": "The top is a saddle that was converged on DFT's forces, with a negative curvature along its mode. DFT relaxations from its two sides gave the structures before and after it. Those could stop at 0.05 eV/Å, so either may be a shelf and no true minimum.", "top_above_the_reactants_eV": {"rev-vdW-DF2": 1.16, "r²SCAN+rVV10": 1.2, "optB88-vdW": 1.23, "RPBE": 1.5, "range": "0.34 eV, 27% of their mean size (0.07 eV without RPBE)"}, "reaction_energy_eV": {"rev-vdW-DF2": 0.03, "r²SCAN+rVV10": -0.07, "optB88-vdW": 0.07, "RPBE": 0.14, "range": "0.21 eV, of values near zero (0.14 eV without RPBE)", "signs": "differ"}, "rates": {"about": "By transition-state theory, at kT/h over the highest in free energy of the top and the two sides, with no tunnelling, diffusion or count of equivalent paths. Where two fragments meet, a constant is per site, and is to be multiplied by both coverages. The adsorbate's atoms vibrate harmonically on a rigid slab, with imaginary modes and those under 50 cm⁻¹ raised to that, which understates the entropy of what is loosely bound.", "°C": [200, 300, 400], "forward": {"rev-vdW-DF2_zero_point_change_to_the_top_eV": -0.18, "rev-vdW-DF2_prefactor_over_the_top_at_300_°C_per_s": "4.9e+11", "log10_rate_constant_per_s": {"rev-vdW-DF2": [1.2, 3.1, 4.4], "r²SCAN+rVV10": [0.8, 2.8, 4.1], "optB88-vdW": [0.5, 2.5, 3.9], "RPBE": [-2.4, 0.1, 1.9], "range": [3.6, 3.0, 2.5], "range_without_RPBE": [0.7, 0.6, 0.5]}}, "backward": {"rev-vdW-DF2_zero_point_change_to_the_top_eV": -0.13, "rev-vdW-DF2_prefactor_over_the_top_at_300_°C_per_s": "3.2e+11", "log10_rate_constant_per_s": {"rev-vdW-DF2": [0.9, 2.7, 4.0], "r²SCAN+rVV10": [-0.5, 1.5, 3.0], "optB88-vdW": [0.6, 2.5, 3.8], "RPBE": [-1.5, 0.7, 2.3], "range": [2.4, 2.0, 1.7], "range_without_RPBE": [1.4, 1.2, 1.0]}}}, "in_rev-vdW-DF2": {"apart": {"Me-amd*": "N to 1 Ni; N to 2 Ni", "O*": "O to 3 Ni", "CH3NC(CH3)NCH2*": "C to 1 Ni; N to 2 Ni; N to 1 Ni", "OH*": "O to 3 Ni"}, "along_the_path": {"before": {"eV_against_the_top_on_the_structures_mesh": -0.96, "parting_C1–H3_Å": 1.1, "forming_H3–O16_Å": 2.71, "bonded": "N to 2 Ni (×2); C to 1 Ni; O to 3 Ni"}, "top": {"eV_against_the_top_on_the_structures_mesh": 0.0, "parting_C1–H3_Å": 1.44, "forming_H3–O16_Å": 1.17, "bonded": "N to 1 Ni; C to 1 Ni; N to 2 Ni; O to 3 Ni"}, "after": {"eV_against_the_top_on_the_structures_mesh": -0.42, "parting_C1–H3_Å": 2.84, "forming_H3–O16_Å": 0.97, "bonded": "N to 1 Ni; C to 1 Ni; N to 2 Ni; O to 3 Ni"}}, "at_the_top": {"bonds_to_the_slab_Å": {"N5–Ni(s)": [1.94], "C6–Ni(s)": [2.0], "N11–Ni(s)": [1.92, 1.95], "O16–Ni(s)": [1.9, 1.91, 1.96]}, "own_bonds_Å": {"C1–N5": 1.37, "N5–C6": 1.41, "C6–C7": 1.51, "C6–N11": 1.45, "N11–C12": 1.48, "H3–O16": 1.17}, "bader_charge_e": -1.21, "bader_charges_e": {"C1": 0.29, "N5": -1.03, "C6": 0.58, "C7": 0.01, "N11": -0.96, "C12": 0.3, "O16": -0.99}, "work_function_eV": {"clean": 5.33, "with_it": 4.1}, "d_band_centre_of_the_bonded_atoms_when_clean_eV": -1.46, "moment_of_the_cell_μB": {"clean": 41.45, "with_it": 40.93}, "largest_move_of_a_slab_atom_Å": 0.18, "wavenumbers_cm-1": "1354i 107 123 133 179 211 242 259 269 304 314 323 356 375 416 518 528 563 580 631 740 871 975 980 1000 1063 1082 1112 1114 1159 1202 1246 1326 1343 1376 1406 1416 1424 1429 1442 2896 2901 2967 2974 2979 2987 3021 3070", "structure_Å": "C1 0.00 0.00 2.87; H2 -0.44 -0.41 3.78; H3 -1.05 0.70 2.18; H4 0.61 0.91 2.97; N5 0.49 -0.87 1.94; C6 0.12 -2.23 1.92; C7 -0.83 -2.74 2.98; H8 -1.06 -3.80 2.79; H9 -0.39 -2.64 3.99; H10 -1.77 -2.17 2.95; N11 1.22 -3.11 1.55; C12 1.97 -3.64 2.71; H13 2.84 -4.21 2.35; H14 1.34 -4.30 3.33; H15 2.33 -2.80 3.33; O16 -1.62 1.19 1.28; Ni(s) 0.87 -0.23 0.15; Ni(s) -0.53 -2.31 0.03; Ni(s) 2.13 -2.35 0.04; Ni(s) 0.79 -4.40 0.14; Ni(s) -0.40 1.98 0.04; Ni(s) -1.73 -0.20 -0.01; Ni(s) -2.96 2.00 0.09"}}, "run_times": ["a search for a fragment's poses with the learned potential PET-MAD (79 atoms): 631 s on 16 vCPUs (AMD EPYC).", "a search for a step's saddles with the learned potential PET-MAD (80 atoms): 1,942 s on 16 vCPUs (AMD EPYC).", "rev-vdW-DF2 search for a saddle and its ends in our DFT code, with the learned potential PET-MAD choosing the steps, 2 runs (80 atoms): 1,136 to 2,119 s each on 16 vCPUs (Intel Xeon).", "rev-vdW-DF2 relaxation of a slab in our DFT code (64 atoms): 78 s on 16 vCPUs (AMD EPYC).", "rev-vdW-DF2 single point on a slab in our DFT code, with a search for lower electronic states, 3 runs (64 to 80 atoms): 123 to 237 s each on 16 vCPUs (AMD EPYC).", "r²SCAN+rVV10 single point on a slab in our DFT code, with a search for lower electronic states, 2 runs (64 to 80 atoms): 859 to 1,326 s each on 16 vCPUs (AMD EPYC).", "optB88-vdW single point on a slab in our DFT code, with a search for lower electronic states, 2 runs (64 to 80 atoms): 280 to 463 s each on 16 vCPUs (Intel Xeon).", "RPBE single point on a slab in our DFT code, with a search for lower electronic states, 2 runs (64 to 80 atoms): 187 to 252 s each on 16 vCPUs (Intel Xeon).", "searches for saddles and their ends with a learned potential, and not DFT (80 atoms): 14 s on one shared H100.", "rev-vdW-DF2 force constants of an adsorbate by finite differences in our DFT code, 3 runs (80 atoms): 707 to 785 s each on 16 vCPUs (AMD EPYC)."]}